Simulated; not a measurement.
{"formula": "La2Ni2GeSi", "space_group": "P-6m2", "property": "orbital make-up of the electronic states", "method": {"name": "r²SCAN, with Löwdin's projections of the states", "program": "our DFT code", "known_error": "In our tests on 61 crystals, our DFT code and VASP agreed within 0.05 eV on a centre and 1 point on a share nine times in ten, but another choice of orbitals often changes a share by 10 to 60% of itself, and typically moves a centre by 0.1 eV, or by 0.3 for an early metal's d and 0.7 for a metal's p."}, "notes": ["Our DFT code projects the states on free atoms' orbitals, made orthogonal by Löwdin's method, and our own script averages over energy, so counts and shares are approximate.", "A shell's centre is the mean energy of the middle 80% of its filled states, over all its element's atoms, and its marks are the means around their 10% and 90% points. Its count includes its share of the bonds, so a formally empty shell has one too.", "Energies are from the Fermi level, and states are counted down to −12 eV, or −17 for La 5d, Ge 4s, Ge 4p and Si 3p. A shell may have gaps between its marks, so its centre is a mean and needn't be a level. Weight in a distant band can pull a mark far out, and the centre too.", "Densities of states are of both spins, and are converged to about 5%, except beside narrow peaks and in dips. Those at the Fermi level are averaged over about 0.1 eV, so beside a steep edge they take in its tail.", "The rest of the states lies in shells that aren't named, such as most elements' outer s, or in no orbital, as between the atoms. Most metals' empty p shells aren't projected on, so their neighbours' counts and shares take in part of that weight.", "The d shell of La is wide enough to take in part of the neighbours' states, so its weight in the filled states and at the Fermi level can be too high.", "The f shell of La is empty in the free atom, so its count is mixed in from other states, and its weight in the filled states and at the Fermi level depends much on the projection."], "values": {"filled_shells": {"La 5d": {"electrons_per_atom": 2.1, "centre_eV": -2.23, "lower_mark_eV": -6.9, "upper_mark_eV": -0.3}, "La 4f": {"electrons_per_atom": 0.2, "centre_eV": -1.41, "lower_mark_eV": -4.1, "upper_mark_eV": -0.2}, "Ni 3d": {"electrons_per_atom": 8.9, "centre_eV": -1.75, "lower_mark_eV": -2.8, "upper_mark_eV": -0.7}, "Ge 4s": {"electrons_per_atom": 1.4, "centre_eV": -8.5, "lower_mark_eV": -9.1, "upper_mark_eV": -5.8}, "Ge 4p": {"electrons_per_atom": 3.1, "centre_eV": -2.35, "lower_mark_eV": -4.7, "upper_mark_eV": -0.3}, "Si 3p": {"electrons_per_atom": 3.1, "centre_eV": -2.29, "lower_mark_eV": -4.7, "upper_mark_eV": -0.3}}, "states_at_the_fermi_level_per_eV_per_atom": 0.98, "mean_states_per_eV_per_atom_in_ranges_from_the_fermi_level": {"−1.5 to 0 eV": 1.03, "−0.3 to 0 eV": 1.18, "0 to 0.3 eV": 0.54, "0 to 1.5 eV": 0.63}, "shares_at_the_fermi_level_percent": {"Ni 3d": 34, "La 5d": 24, "Ge 4p": 17, "Si 3p": 15, "La 4f": 3, "the rest": 7}, "states_at_the_fermi_level_per_eV_per_atom_of_its_element": {"La 5d": 0.69, "La 4f": 0.098, "Ni 3d": 0.99, "Ge 4s": 0.023, "Ge 4p": 1.0, "Si 3p": 0.91}}, "structure": {"cell": {"a": 4.085, "c": 8.692}, "sites": [["La", "2g", 0, 0, 0.2475], ["Ni", "1c", "1/3", "2/3", 0], ["Ni", "1f", "2/3", "1/3", 0.5], ["Ge", "1d", "1/3", "2/3", 0.5], ["Si", "1e", "2/3", "1/3", 0]], "relaxed_in": "r²SCAN", "starting_structure": "a calculated one from the Open Quantum Materials Database"}, "ground_state": {"method": "r²SCAN", "program": "our DFT code", "energy_above_hull_meV_per_atom": 46, "magnetic_order": "none"}, "notes_on_the_results": {"notes": ["Within 1.5 eV of the Fermi level the density of states, per eV and atom and averaged over about 0.1 eV, is highest (2.76) at the lower end of that range. Within 1.5 eV of the Fermi level it is lowest (0.25) at the upper end of that range."]}, "run_times": {"this_property": ["Our DFT code, r²SCAN single point with density of states (6 atoms, 400 k-points, 2,888-point k-mesh for the density of states): 51 s on 4 vCPUs (AMD EPYC)."]}}